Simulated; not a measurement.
{"material": "amorphous B₅₄N₄₆ at 2.151 g/cm³", "family": "covalent amorphous films", "design": {"base": "B", "second": "N", "second_percent": 46, "third": null, "third_percent": 0, "fourth": null, "fourth_percent": 0, "packing": 61}, "nominal_atomic_percent": {"B": 54.0, "N": 46.0}, "method": "One cell of this glass, which learned potentials quenched from the melt and DFT then relaxed. One cell's values scatter about the glass's. Springs hindered gas molecules from forming while it was hot, and where there is Si they also hinder any O from bonding to C or H. The density is an input. So fast a quench leaves far more dangling bonds than a real film has, and the composition may really crystallise or unmix. VASP then calculated the cells in r²SCAN+rVV10 at one k-point, without spin. A cell counts as relaxed if no force is over 0.15 eV/Å. A learned potential proposes how the ions follow a strain or a field, and directions in which it slides are pinned. That can leave one cell's modulus a fifth too high. The moduli are Voigt's averages, an upper bound. Neighbours are counted within 0.4 Å of the sum of their covalent radii but not across four-membered rings, and their means are over the atoms other than hydrogen. The mean bond length averages each kind of bond's median, and leaves out bonds to hydrogen. The formation energy is from the elements' crystals and molecules, whose runs had their own cutoff and k-meshes, with no correction. The electrons' responses are plain r²SCAN's. The spectrum is of independent electrons on a finer mesh, with the empty bands raised by HSE06's shift. The index is at 633 nm, from ε∞ in a finite field, with that spectrum's dispersion. A defect's absorption can pull a cell's index below √ε∞.", "check_against_measurements": {"summary": "Against measurements on deposited films, at their measured densities, this method's mean error, and its root-mean-square error in a change, were: Young's modulus 15% high and 31% (9 cases, and 4 with no value); index 31% high and 76% (10 cases, and 7 with no value); dielectric constant κ 4% low and 23% (13 cases, and 1 with no value). Over amorphous materials of all sorts, they were 1% high and 2% for 50 bond lengths, and 1% high and 13% for 53 coordination numbers. The index did no better than predicting no change. No formation energy or thermal conductivity was compared.", "properties": {"Young's modulus": {"bar": "missed, with an error in a change of 31%, against a bar of 22% and 143% for predicting no change", "least_change_taken_as_resolved": "37%"}, "dielectric constant κ": {"bar": "missed, with an error in a change of 23%, against a bar of 15% and 40% for predicting no change", "least_change_taken_as_resolved": "27%"}, "mean bond length": {"bar": "missed, with an error in a change of 2.7% among films, against a bar of 2% and 22% for predicting no change", "least_change_taken_as_resolved": "4%"}, "mean coordination number": {"bar": "missed, with an error in a change of 13% (15% among films), against a bar of 10% and 69% for predicting no change", "least_change_taken_as_resolved": "17%"}}, "failed": {"refractive index": "an error in a change of 76%, against a bar of 3.5% and 18% for predicting no change"}}, "atoms_in_the_cell": {"B": 54, "N": 46}, "density_g_per_cm3": 2.151, "youngs_modulus_gpa": 193.017, "mean_coordination": 3.16, "mean_bond_length_angstrom": 1.483, "formation_energy_ev_per_atom": -0.885, "pressure_gpa": 1.378, "static_dielectric_constant": 6.029, "refractive_index": 2.067, "bulk_modulus_gpa": 136.138, "shear_modulus_gpa": 76.37, "electronic_dielectric_constant": 4.11, "hse06_gap_between_levels_at_gamma_ev": 1.374, "failures": [], "structure_from_the_learned_potential": {"cubic_cell_side_angstrom": 9.824, "positions_angstrom": {"B": [[0.198, 7.605, 3.405], [5.432, 3.79, 3.921], [9.021, 6.359, 8.644], [4.423, 6.41, 1.695], [1.511, 5.654, 8.582], [6.839, 2.067, 5.383], [6.74, 8.806, 9.421], [4.779, 9.069, 7.603], [6.512, 3.327, 9.661], [1.994, 7.094, 5.648], [2.547, 6.979, 0.479], [3.849, 9.666, 4.428], [0.712, 9.756, 5.742], [9.087, 9.039, 0.211], [1.613, 9.163, 0.346], [4.148, 7.666, 6.866], [0.65, 8.013, 5.156], [1.731, 0.769, 8.15], [7.502, 7.266, 9.665], [4.375, 1.925, 4.477], [5.621, 1.14, 8.757], [6.424, 9.75, 4.543], [6.112, 4.613, 1.613], [2.29, 2.367, 0.553], [6.78, 5.231, 8.058], [2.215, 2.816, 3.791], [7.607, 1.231, 0.39], [9.538, 5.619, 2.113], [1.682, 5.445, 3.721], [2.991, 8.365, 2.473], [1.298, 9.265, 4.106], [4.068, 3.116, 2.221], [8.448, 3.411, 1.298], [1.076, 2.238, 6.276], [7.383, 9.567, 6.55], [2.179, 8.031, 8.1], [9.305, 2.905, 5.142], [5.762, 5.708, 5.827], [4.504, 0.746, 6.735], [7.819, 8.61, 2.932], [6.85, 6.935, 1.533], [0.163, 4.463, 6.938], [0.901, 3.521, 2.251], [7.617, 4.222, 6.283], [5.346, 8.248, 3.009], [0.946, 2.146, 4.604], [9.279, 8.484, 6.134], [3.088, 4.545, 0.355], [1.839, 3.264, 8.351], [0.136, 1.393, 1.087], [5.816, 3.013, 7.461], [8.729, 0.798, 4.262], [3.975, 5.833, 5.057], [8.709, 6.929, 1.4]], "N": [[2.672, 7.703, 6.757], [3.306, 5.848, 0.976], [4.208, 7.587, 2.478], [7.647, 6.057, 8.834], [3.522, 2.384, 3.385], [5.778, 5.966, 1.466], [2.56, 6.035, 4.791], [5.694, 2.454, 4.479], [5.256, 3.814, 2.473], [7.21, 3.987, 0.921], [6.903, 5.452, 6.603], [6.828, 3.046, 6.475], [2.007, 9.295, 8.755], [6.032, 4.058, 8.509], [2.021, 6.908, 8.98], [7.786, 9.658, 0.137], [2.279, 8.208, 1.208], [5.192, 9.214, 4.045], [0.416, 0.667, 4.322], [3.411, 3.249, 0.925], [6.44, 1.876, 9.683], [6.625, 7.979, 2.482], [0.617, 6.228, 3.126], [2.702, 9.218, 3.619], [3.88, 0.922, 5.429], [1.817, 4.126, 3.184], [2.062, 1.968, 8.937], [0.216, 5.604, 7.883], [9.511, 4.192, 1.897], [9.009, 8.007, 2.474], [8.657, 1.99, 1.017], [9.011, 4.128, 5.904], [1.176, 0.88, 6.801], [9.077, 7.546, 9.718], [1.229, 2.248, 1.513], [1.161, 3.408, 7.102], [2.184, 4.478, 9.04], [4.69, 6.642, 6.046], [8.243, 8.677, 6.978], [0.367, 0.041, 0.654], [4.977, 1.828, 7.665], [7.719, 9.647, 3.89], [5.632, 9.476, 8.742], [8.24, 2.024, 4.775], [6.54, 0.546, 5.883], [5.143, 4.987, 4.687]]}}, "structure_relaxed_by_dft": {"cubic_cell_side_angstrom": 9.824, "positions_angstrom": {"B": [[0.15, 7.56, 3.461], [5.392, 3.809, 3.942], [9.036, 6.327, 8.637], [4.398, 6.397, 1.688], [1.505, 5.65, 8.557], [6.772, 2.089, 5.376], [6.953, 8.764, 9.336], [4.847, 9.067, 7.464], [6.513, 3.314, 9.659], [1.953, 7.102, 5.679], [2.525, 6.984, 0.468], [3.808, 9.644, 4.428], [0.755, 9.792, 5.785], [9.164, 9.03, 0.267], [1.68, 9.203, 0.356], [4.104, 7.661, 6.888], [0.616, 8.063, 5.222], [1.816, 0.78, 8.154], [7.555, 7.196, 9.745], [4.329, 1.909, 4.402], [5.777, 1.174, 8.607], [6.37, 9.685, 4.642], [6.083, 4.633, 1.616], [2.325, 2.386, 0.522], [6.775, 5.241, 8.081], [2.183, 2.821, 3.749], [7.663, 1.226, 0.377], [9.51, 5.616, 2.159], [1.689, 5.442, 3.747], [2.971, 8.323, 2.487], [1.252, 9.261, 4.1], [4.046, 3.144, 2.202], [8.428, 3.4, 1.335], [1.16, 2.238, 6.206], [6.998, 9.57, 6.991], [2.16, 8.045, 8.129], [9.257, 2.919, 5.049], [5.743, 5.714, 5.867], [4.763, 0.721, 6.544], [7.798, 8.592, 3.01], [6.803, 6.959, 1.519], [0.168, 4.451, 6.881], [0.901, 3.538, 2.257], [7.607, 4.242, 6.256], [5.325, 8.178, 3.073], [0.883, 2.176, 4.58], [9.108, 8.377, 6.129], [3.106, 4.551, 0.307], [1.856, 3.274, 8.303], [0.17, 1.423, 1.075], [5.802, 3.053, 7.45], [8.676, 0.75, 4.363], [3.954, 5.846, 5.077], [8.765, 6.966, 1.412]], "N": [[2.643, 7.71, 6.795], [3.299, 5.856, 0.937], [4.186, 7.548, 2.504], [7.678, 6.032, 8.849], [3.474, 2.354, 3.315], [5.755, 5.983, 1.411], [2.534, 6.037, 4.83], [5.65, 2.459, 4.446], [5.209, 3.876, 2.493], [7.173, 3.949, 0.957], [6.911, 5.481, 6.625], [6.8, 3.082, 6.452], [2.113, 9.326, 8.78], [6.019, 4.067, 8.53], [1.946, 6.92, 8.991], [7.87, 9.645, 0.155], [2.307, 8.219, 1.203], [5.154, 9.132, 4.103], [0.408, 0.655, 4.408], [3.442, 3.262, 0.877], [6.521, 1.855, 9.614], [6.617, 7.951, 2.527], [0.603, 6.223, 3.162], [2.64, 9.177, 3.621], [3.842, 0.927, 5.366], [1.849, 4.156, 3.173], [2.085, 1.985, 8.914], [0.21, 5.58, 7.866], [9.476, 4.194, 1.95], [9.013, 8.041, 2.514], [8.677, 1.991, 1.032], [8.993, 4.138, 5.861], [1.233, 0.862, 6.796], [9.117, 7.513, 9.786], [1.249, 2.296, 1.473], [1.19, 3.41, 7.047], [2.198, 4.488, 8.996], [4.671, 6.661, 6.075], [8.145, 8.806, 6.889], [0.427, 0.06, 0.66], [5.008, 1.831, 7.628], [7.682, 9.571, 4.029], [6.06, 9.471, 8.328], [8.186, 1.978, 4.819], [6.323, 0.53, 5.956], [5.122, 4.994, 4.729]]}}, "run_times": ["melt and quenches on learned NEPs in LAMMPS, and an anneal on PET-MAD-S 1.6, 6 runs (100 atoms): 4,622 to 5,473 s each on 4 vCPUs (AMD EPYC).", "r²SCAN+rVV10 relaxation in VASP, 4 runs (100 atoms): 237 to 685 s each on 16 vCPUs (AMD EPYC, Intel Xeon).", "r²SCAN response to a field in VASP, 3 runs (100 atoms): 553 to 1,779 s each on 16 vCPUs (AMD EPYC, Intel Xeon).", "r²SCAN+rVV10 force constants in VASP, 3 runs (100 atoms): 397 to 1,080 s each on 16 vCPUs (AMD EPYC, Intel Xeon).", "r²SCAN+rVV10 elastic constants in VASP, 4 runs (100 atoms): 661 to 858 s each on 16 vCPUs (AMD EPYC).", "HSE06 levels in VASP, 3 runs (100 atoms): 79 to 91 s each on 16 vCPUs (AMD EPYC).", "r²SCAN optical spectrum in VASP, 3 runs (100 atoms): 184 to 324 s each on 16 vCPUs (AMD EPYC, Intel Xeon).", "r²SCAN response to a field in VASP (again, by damped steps, as the Born charges had missed their sum rule), 2 runs (100 atoms): 1,712 to 5,246 s each on 16 vCPUs (AMD EPYC)."]}